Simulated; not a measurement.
{"formula": "Ag3TaS4", "space_group": "P-43m", "property": "point defect", "of": {"defect": "Ti on Ta's site"}, "method": {"name": "r²SCAN+rVV10 supercell at one k-point, searched from several starting structures in PBEsol, corrected for its size, and set against HSE06's band edges", "program": "VASP 6.6.1, with our DFT code for the band edges and the permittivity, and pydefect 0.10.1 for the correction", "known_error": "Twenty-four acceptors' levels were 0.26 eV from measured ones on average, and mostly too deep; formation energies were 0.5 eV off for Schottky and Frenkel pairs, nearly all in halides, and a like calculation of neutral oxygen vacancies was 0.8 eV off."}, "notes": ["Charges from +3 to −1 were calculated, in a supercell of 48 atoms whose images lie 10.4 Å apart. There, at one mean-value k-point, away from Γ, VASP relaxed 15 defect structures with PBEsol, and then, with r²SCAN+rVV10, the best at each charge that the defect held. A relaxation stops, often at its first step in the second functional, once it is predicted to gain under 4 meV more in the first or 8 meV in the second, and that gain is counted. One that runs out of steps may have up to 50 meV left. The size correction (after Kumagai and Oba) uses a static permittivity of 4.9.", "Where Ti has a partly filled d or f shell, its levels are less sure, since r²SCAN misplaces such a shell.", "The remaining notes are on the crystal's structure and ground state.", "r²SCAN+rVV10 puts Cu's and Ag's filled d levels too high, so such a compound's gap is typically 0.6 to 1.1 eV too narrow, and can close."], "caution": "Some of these results are doubtful; see the notes after them.", "values": {"host_band_gap_eV": 2.78, "stable_charges": [0, -1], "further_charges_may_be_stable": true, "transition_levels": [{"charges": "0/-1", "above_valence_band_eV": 0.4, "below_conduction_band_eV": 2.38, "kind": "probably a shallow acceptor"}], "formation_energy_with_fermi_level_at_valence_band_top_eV": {"0": 1.13, "-1": 1.53}, "formation_energy_with_fermi_level_in_mid_gap_eV": 0.14, "growth_for_these_energies": {"favours_the_defect": "most", "chemical_potentials_from_elements_at_0_K_eV": {"Ti": -4.35, "Ta": -3.67}, "in_equilibrium_with": ["the phases into which the crystal would decompose, in its place", "solid Ag₂S from the Materials Project", "solid AgTaS₃ from the Materials Project", "solid TiS₂ from the Materials Project", "solid TiS₃ from the Materials Project"]}, "unpaired_electrons": {"0": 1, "-1": 0}}, "structure": {"cell": {"a": 6.015}, "sites": [["Ag", "3c", 0, 0.5, 0.5], ["Ta", "1b", 0.5, 0.5, 0.5], ["S", "4e", 0.2762, 0.2762, 0.2762]], "relaxed_in": "r²SCAN+rVV10", "starting_structure": "a calculated one, made by putting other elements into a structure from the Materials Project or the Crystallography Open Database and relaxing it with the learned potential PET-OMat"}, "ground_state": {"method": "r²SCAN+rVV10", "program": "our DFT code", "energy_above_hull_meV_per_atom": 34, "magnetic_order": "none"}, "notes_on_the_results": {"notes": ["Aligned by the mean electrostatic potential, HSE06's valence-band top lies 0.41 eV below r²SCAN+rVV10's, and its conduction-band bottom 0.36 eV above r²SCAN+rVV10's, whose gap is 2.01 eV with the supercell's settings. These values leave out spin–orbit coupling, which narrows the ground state's gap by 0.05 eV. Unless it is said below, a deep level stays put while those edges move, so its depth changes by that edge's shift.", "At a charge of +1 and 0 the hole has a wide orbital made of the band's own states, so that hole's energy is counted from the valence-band top, and moves with it from r²SCAN to HSE06.", "At a charge of −1, it has 4 S at 2.32 Å, where Ta had 4 S at 2.33 Å. At a charge of 0, with one unpaired electron, it has 4 S at 2.31 Å, where Ta had 4 S at 2.33 Å. At a charge of +1, with two unpaired electrons, it has 4 S at 2.30 Å, where Ta had 4 S at 2.33 Å.", "These energies put the crystal 34 meV per atom above its competing phases of other formulas, so it is taken as level with them, which narrows the chemical potentials' range or fixes them.", "The following capture's numbers are only for information, and aren't settled, since a carrier has a wide orbital, which so small a cell confines. At a charge of 0 the defect can capture an electron from the conduction-band bottom, which frees 2.38 eV. The atoms then move, by 0.5 amu^½ Å in mass-weighted distance, and give 0.03 eV to phonons, so the emission peaks at 2.35 eV. Of that relaxation, 0.02 eV is the correction for the cell's size, mostly for the ions' polarisation beyond it. The motion and its forces are only those within the cell. They relax too little within the cell for the phonons' energy to be told from noise, but by a classical estimate the band is 0.10 eV wide at half its height at 300 K. As it came, that energy is 38 meV, for a Huang–Rhys factor of 0.9, which is only for information. The two states' parabolas cross 41.7 eV up, which is the classical barrier to capture without light. Any error in HSE06's gap passes into these energies.", "These further numbers aren't settled. At a charge of 0 the search for a trapped hole found one that is bound by 0.60 eV, but only 17% of it lies on its leading atom. The distortion that traps the hole costs 0.21 eV, so that its light would peak at 1.96 eV.", "The energy at a charge of +1 turns on whether one of its orbitals shifts with a band edge from r²SCAN to HSE06, so neither that nor its levels are settled. Whether a charge more positive than 0 is stable isn't known, since that turns on an energy that this method can't give.", "These numbers aren't settled, and are only for information. With the Fermi level at the valence-band top, the formation energy came out at 0.96 eV at a charge of +1. Counted from the valence-band top, the runs put the level (+1/0) at 0.17 eV.", "With the Fermi level less than 1.25 eV below the conduction-band bottom its energy is below zero, so it would form until it had pushed the Fermi level back.", "The level (0/−1) is probably shallow, since nearly all of its depth is the correction for the cell's size. Each charge's spin was chosen at a k-point that splits degenerate levels, and in PBEsol unless another came close there, so a higher one may be the true one. Only the nearest neighbours are listed, so longer bonds may be left out. HSE06 often makes so wide a gap too narrow, by a few tenths of an eV or, in the widest, by over 2 eV, so levels may lie further from one edge or both than is given, and one just inside the true gap may be missed. The edges' error also passes into the formation energies of charged states, and of those with a shallow or localised carrier."]}, "run_times": {"this_property": ["Our DFT code, r²SCAN single point, 2 runs (8 atoms): 7 s (54 k-points) and 8 s (256 k-points) on 4 vCPUs (AMD EPYC).", "Our DFT code, r²SCAN single point with band energies, 3 runs (8 atoms, 54 k-points): from 7 s (bands at 6 k-points) to 11 s (bands at 4 k-points) on 4 vCPUs, summing to 26 s.", "Our DFT code, HSE06 single point with band energies (8 atoms, 54 k-points, bands at 2 k-points): 42 s on 16 vCPUs (AMD EPYC).", "Our DFT code, r²SCAN single point with band energies (8 atoms, 5×5×5 k-mesh, bands at 4 k-points): 6 s on 4 vCPUs (AMD EPYC).", "Our DFT code, r²SCAN DFPT Γ-point phonons, permittivity and Born charges with their ground state (8 atoms, 5×5×5 k-mesh, further k-points of its own for the field's response): 24 s on 16 vCPUs (AMD EPYC).", "pydefect, finite-size charge corrections, 21 runs: 2 to 4 s each on 4 vCPUs, summing to 56 s.", "Its runs, timed or not, include those on the perfect crystal, and any on an element, but not those behind its hull of competing phases."]}}